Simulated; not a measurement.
{"formula": "Ir2In2Ga", "space_group": "Ibam", "property": "electric field gradients and quadrupole couplings", "method": {"name": "r²SCAN", "program": "dft", "known_error": "These runs use's own PAW data, which differ from the ground state's."}, "notes": ["The gradients are for atoms at rest. Vzz is the tensor's principal value of largest size. A coupling is the size of eQVzz/h, for the isotope's tabulated quadrupole moment Q (Stone, IAEA, INDC(NDS)-0833, 2021).", "Spin–orbit coupling is left out, which can move the gradients at and beside Ir and In. In our tests it moved some heavy elements' by next to nothing, and Bi's in Bi₂Se₃ by over half."], "caution": "Some of these results are doubtful; see the notes after them.", "structure": {"cell": {"a": 6.779, "b": 10.612, "c": 5.028}, "sites": [["Ir", "8j", 0.1973, 0.4281, 0], ["In", "8j", 0.1576, 0.6916, 0], ["Ga", "4a", 0, 0, 0.25]], "relaxed_in": "r²SCAN", "starting_structure": "a calculated one from the Alexandria database"}, "values": {"sites": {"Ir": {"Vzz_1e21_V_per_m2": 5.49, "asymmetry": 0.53, "Vzz_axis": "at 36° to its shortest bond (to Ga)", "isotope": "191Ir", "quadrupole_coupling_size_MHz": 108, "highest_NQR_line_MHz": 56.7}, "In": {"Vzz_1e21_V_per_m2": 19.5, "asymmetry": 0.95, "isotope": "115In", "quadrupole_coupling_size_MHz": 365, "highest_NQR_line_MHz": 56.1}, "Ga": {"Vzz_1e21_V_per_m2": 12.6, "asymmetry": 0.81, "isotope": "69Ga", "quadrupole_coupling_size_MHz": 52.0, "highest_NQR_line_MHz": 28.7}}}, "ground_state": {"method": "r²SCAN", "program": "dft", "energy_above_hull_meV_per_atom": 89, "magnetic_order": "none"}, "notes_on_the_results": {"notes": ["By Löwdin's projections in the DFT code, Ir's d orbitals hold 8.18 electrons, and dxy + dx²−y² − (dxz + dyz)/2 − dz² is −0.01, with z along the axis of Vzz. These counts move charge from anions to cations, so they compare only between sites with like neighbours, and to about 0.03 electron. A positive imbalance makes Vzz more positive, but uneven p orbitals, which aren't counted, often outweigh it.", "The gradient at Ir is less sure than the known error says.", "At In and Ga, a coarser mesh of k-points may change the gradient by up to a quarter, or by 0.04 × 10²¹ V/m² where it is small.", "Where the asymmetry is near 1, Vzz's sign and axis say little.", "The remaining notes are on the crystal's structure and ground state.", "The crystal lies 89 meV per atom above another structure of this formula, one from Alexandria in space group Immm."]}, "run_times": {"this_property": ["r²SCAN single point with electric field gradients (10 atoms, 2,304 k-points): 1.9 min on 4 vCPUs (Intel Xeon).", "r²SCAN single point with electric field gradients on a coarser k-mesh as a check (10 atoms, 1,080 k-points): 42 s on 4 vCPUs (Intel Xeon).", "r²SCAN single point (10 atoms, 576 k-points): 71 s on 4 vCPUs (Intel Xeon).", "Together these used 15 vCPU-minutes."]}}